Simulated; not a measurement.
{"formula": "LaAgGa2", "space_group": "Cmcm", "property": "optical response and colour of a metal", "method": {"name": "r²SCAN", "program": "dft", "known_error": "In our tests on 21 metals, its reflectance near 633 nm missed the measured one by 4 percentage points in the median, but by 19 to 28 in copper, TiN and AuAl₂, and in an earlier test by 38 in VN."}, "notes": ["The spectrum is that of independent particles, without local fields or spin–orbit coupling. The free electrons' damping isn't calculated, but taken as 0.1 eV. The transitions between bands are smeared by 0.1 eV, and their lifetimes, which would smooth peaks and dips, are left out.", "A reflectance is a flat surface's at normal incidence, and the colour is that of its mirror reflection in daylight. They and ε are means over polarisations. The film is free-standing and has that mean ε, and the sunlight is AM1.5G. The sphere is far smaller than the wavelength, and a value for a range is a mean over photon energy.", "r²SCAN puts the filled d bands of Ag too high, so any transitions from them begin too low, in a true metal by some tenths of an eV. r²SCAN misplaces the f levels of La, so the transitions from or to them are unreliable.", "The lowest plasmon is taken as the first energy at which ε₁ rises through zero with an ε₂ under 2, or under 5 if that zero is sharp. The strongest peak of energy loss can lie far higher. Over 8 eV ε₁ often grazes zero, so the plasmon can be many eV wide, and another zero could have counted. Its energy hasn't been tested against measurement."], "caution": "The crystal's structure or ground state is in some doubt; see the notes after the results.", "structure": {"cell": {"a": 4.798, "b": 10.636, "c": 6.713}, "sites": [["La", "4c", 0, 0.1082, 0.25], ["Ag", "4c", 0, 0.8038, 0.25], ["Ga", "8f", 0, 0.386, 0.0574]], "relaxed_in": "r²SCAN", "starting_structure": "a calculated one from the Alexandria database"}, "values": {"unscreened_plasma_energy_of_free_electrons_eV": 3.29, "least_unscreened_plasma_energy_over_polarisations_eV": 2.72, "polarisation_of_plasmon_and_onset": "along c", "lowest_plasmon_eV": 12.45, "interband_onset_eV": null, "reflectance_percent": {"450 nm": 54, "550 nm": 59, "633 nm": 58, "650 nm": 58}, "permittivity_at_633_nm": {"ε1": 0.5, "ε2": 26}, "interband_ε2": {"0.5 eV": 70, "0.75 eV": 38, "1 eV": 28, "1.25 eV": 29, "1.5 eV": 29, "2 eV": 25, "3 eV": 14, "5 eV": 6.8}, "colour_CIELAB": {"L*": 81, "a*": -2, "b*": 5, "C*": 5}, "sunlight_absorbed_by_an_opaque_piece_percent": 42, "daylight_through_a_10_nm_film_percent": 19, "width_of_hyperbolic_range_eV": 0.0, "absorption_of_a_small_sphere_in_water_um2_per_um3": {"400 to 700 nm": 15, "700 to 1350 nm": 4.3}, "mean_interband_ε2_from_800_to_2500_nm": 36}, "ground_state": {"method": "r²SCAN", "program": "dft", "energy_above_hull_meV_per_atom": 75, "magnetic_order": "none"}, "notes_on_the_results": {"notes": ["The free electrons' plasma energy is 3.29 eV (2.7 along a, 3.2 along b and 3.9 along c). The plasmon is given for light polarised along c, where the crystal conducts best. That polarisation's ε₁ first rises through zero at 0.99 eV, but with an ε₂ of 34 that is too damped to count as a plasmon. The lowest zero that is sharp, or has little loss, is the plasmon at 12.45 eV.", "Up to 8 eV, the mean ε₂ of the transitions between bands has a local peak of 71 at 0.6 eV. For light polarised along c, the ε₂ of the transitions between bands is already over 1 at 0.3 eV, the lowest energy that is looked at, so no onset is given. A clear window, in which it stays under 1 just above the plasmon, is looked for only where the plasmon lies under 5 eV.", "At 633 nm, by axis, ε is 9.8 + 25i along a, −3.6 + 31i along b and −4.7 + 21i along c. Depending on the polarisation, it reflects 53% along a, 63% along b and 59% along c, a contrast of 9 points by the unrounded values.", "The absorption of a small sphere of it in water has no strong, clear peak between 0.5 and 5 eV, but rises to 76 μm² per μm³ by 5 eV. The sphere's plasmon needs ε₁ near −3.5 and a small ε₂.", "From 1.36 eV to 2.44 eV, ε₁ is negative for one polarisation and positive for another, and that is the widest of several such stretches. But to count as hyperbolic it has to be larger in size than ε₂ in both, and no such range is 0.05 eV wide. Within that stretch it comes nearest at 1.68 eV, where ε is 12 + 22i along a, 4.1 + 33i along b and −6.6 + 26i along c.", "The remaining notes are on the crystal's structure and ground state.", "Another structure of this formula, one built by analogy with a form of TbAgGa₂, in space group Pnma, lies 37 meV per atom below the crystal."]}, "run_times": {"this_property": ["r²SCAN single point with independent-particle optics (8 atoms, 384 k-points, 130 bands, k·p interpolation between the k-points): 3.2 min on 4 vCPUs (Intel Xeon)."]}}